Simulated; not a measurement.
{"material": "amorphous Sc₂O₃ on Si", "family": "amorphous insulators on silicon, germanium and other cubic channels", "design": {"channel": "Si", "host": "Sc", "guest": null, "share": 0.2, "nitrogen": 0}, "what": "one periodic stack of partly crystallised Sc₂O₃ and Si(001), with two interfaces", "formula": "Sc46O85Si88", "method": "A stack is periodic, with two abrupt interfaces on Si(001), and has no native oxide, interlayer, hydrogen or fixed charge. The insulator has just enough extra anions to take the electrons of the faces' cut bonds. The insulator was melted and quenched between the faces by the learned potential PET-MAD, with every mass set to 25 u, under restraints that keep the channel whole, its back bonds free of anions, the anions apart and the film unpolarised. Then r²SCAN relaxed it for up to about eight steps at one k-point, with the channel's inner planes held, and lined up the two sides by the potentials at their atoms. The insulator's edges are medians over 6 cells of the glass alone, which PET-MAD quenched and r²SCAN relaxed. They are from PBE0 with 1/ε∞ of exact exchange, in one snapshot of PET-MAD's zero-point and 300 K vibrations. The channel's edges are HSE06's at r²SCAN's lattice, with the valence edge raised as spin–orbit coupling raises r²SCAN's. The code is our DFT code, but for the channel's lattice and spin–orbit shift and the glass's ε∞, which are VASP's.", "check_against_measurements": {"summary": "This method failed its check, against internal photoemission from one group on 12 channels and photoemission from seven groups on silicon. Between channels, a change in the insulator's conduction edge over the channel's valence edge was 0.68 eV off (root mean square), where 0.5 was allowed and predicting no change gives 0.70. A change of insulator was 0.69 eV off for electrons, against 0.64, and 0.87 for holes, against 0.92. Without silica, both were about twice as far off as predicting no change. Against internal photoemission, the conduction edges of insulators other than silica lay 0.5 eV too low on silicon, on average, and 0.5 eV too high on germanium. Barriers for holes were 0.7 eV too high on average, and Al₂O₃'s and HfO₂'s on silicon 0.9 to 2.3 eV too high. Nine of the alloy channels weren't compared, SiGe among them. The channel's gap, which the barrier for electrons subtracts, is unchecked, as are the density, the permittivity and the bonds.", "properties": {}}, "caveats": ["The potential feels no long-range field, and it sets where the ions near the interface end up, and so the interface's dipole. Melting eight pairs again in r²SCAN moved their mean barriers by up to 0.7 eV, and the standard errors leave that out.", "A stack has a gap if r²SCAN gives it over 0.3 eV at its one k-point. The others are averaged in, and the mean is unsound if they are the majority.", "By our own rule, a cell is partly crystallised if its cations' strongest Bragg peak is over half a perfect crystal's. Glassy ones have 0.15 to 0.4 of it, and some lie between.", "The hybrid's gaps of these glasses can miss those of real films by about 2 eV either way. Silica's is 9.9 eV against a measured 8.9 (Afanas'ev and Stesmans, 2000)."], "against_photoemission": "In this design's mean, the insulator's conduction edge over the channel's valence edge is 0.60 eV below one group's measured value, and the barrier for holes is 0.72 eV above what follows from that group's gap of the insulator.", "this_stack": {"electron_barrier_ev": 1.599, "hole_barrier_ev": 3.061, "r2scan_gap_at_one_k_point_ev": 1.287}, "mean_of_all_stacks": {"electron_barrier_ev": 1.386, "hole_barrier_ev": 3.274, "percent_with_a_gap": 100.0}, "partly_crystallised": true, "strongest_bragg_peak_of_the_cations": 0.617, "mean_atom_of_the_channel_faces": {"bonds_to_insulator_anions": 2.0, "bonds_to_insulator_cations": 0.0, "bonds_along_the_face": 0.0, "share_with_under_four_bonds": 0.0}, "largest_force_left_ev_angstrom": 0.044, "quench_ps": 13.8, "structure_from_learned_potential": {"lattice_angstrom": [[10.88, 0.0, 0.0], [0.0, 10.88, 0.0], [0.0, 0.0, 30.006]], "sites_fractional": [["Si", 0.9691, 0.9708, 0.4583], ["Si", 0.262, 0.2678, 0.4539], ["Si", 0.9835, 0.4843, 0.4545], ["Si", 0.2659, 0.7692, 0.4527], ["Si", 0.4762, 0.9753, 0.4546], ["Si", 0.7753, 0.2727, 0.457], ["Si", 0.4758, 0.4706, 0.4582], ["Si", 0.7659, 0.7627, 0.4492], ["Si", 0.1253, 0.3773, 0.4083], ["Si", 0.3738, 0.1249, 0.4101], ["Si", 0.1215, 0.878, 0.4101], ["Si", 0.3774, 0.6221, 0.4111], ["Si", 0.6269, 0.3752, 0.4117], ["Si", 0.8765, 0.125, 0.4117], ["Si", 0.6241, 0.8776, 0.408], ["Si", 0.8797, 0.6248, 0.4067], ["Si", 0.001, 0.2479, 0.3639], ["Si", 0.2476, 0.0022, 0.3638], ["Si", 0.0039, 0.7506, 0.3625], ["Si", 0.2502, 0.503, 0.3634], ["Si", 0.5029, 0.2488, 0.3645], ["Si", 0.7497, 0.0046, 0.3637], ["Si", 0.5005, 0.7475, 0.3637], ["Si", 0.7479, 0.5002, 0.3636], ["Si", 0.125, 0.125, 0.3173], ["Si", 0.375, 0.375, 0.3173], ["Si", 0.125, 0.625, 0.3173], ["Si", 0.375, 0.875, 0.3173], ["Si", 0.625, 0.125, 0.3173], ["Si", 0.875, 0.375, 0.3173], ["Si", 0.625, 0.625, 0.3173], ["Si", 0.875, 0.875, 0.3173], ["Si", 0.0, 0.0, 0.2719], ["Si", 0.25, 0.25, 0.2719], ["Si", 0.0, 0.5, 0.2719], ["Si", 0.25, 0.75, 0.2719], ["Si", 0.5, 0.0, 0.2719], ["Si", 0.75, 0.25, 0.2719], ["Si", 0.5, 0.5, 0.2719], ["Si", 0.75, 0.75, 0.2719], ["Si", 0.125, 0.375, 0.2266], ["Si", 0.375, 0.125, 0.2266], ["Si", 0.125, 0.875, 0.2266], ["Si", 0.375, 0.625, 0.2266], ["Si", 0.625, 0.375, 0.2266], ["Si", 0.875, 0.125, 0.2266], ["Si", 0.625, 0.875, 0.2266], ["Si", 0.875, 0.625, 0.2266], ["Si", 0.0, 0.25, 0.1813], ["Si", 0.25, 0.0, 0.1813], ["Si", 0.0, 0.75, 0.1813], ["Si", 0.25, 0.5, 0.1813], ["Si", 0.5, 0.25, 0.1813], ["Si", 0.75, 0.0, 0.1813], ["Si", 0.5, 0.75, 0.1813], ["Si", 0.75, 0.5, 0.1813], ["Si", 0.125, 0.125, 0.136], ["Si", 0.375, 0.375, 0.136], ["Si", 0.125, 0.625, 0.136], ["Si", 0.375, 0.875, 0.136], ["Si", 0.625, 0.125, 0.136], ["Si", 0.875, 0.375, 0.136], ["Si", 0.625, 0.625, 0.136], ["Si", 0.875, 0.875, 0.136], ["Si", 0.0035, 0.9953, 0.0895], ["Si", 0.2512, 0.2481, 0.0876], ["Si", 0.003, 0.4967, 0.0893], ["Si", 0.2542, 0.7425, 0.0907], ["Si", 0.5003, 0.0003, 0.0883], ["Si", 0.7588, 0.2418, 0.0915], ["Si", 0.5006, 0.499, 0.0898], ["Si", 0.7527, 0.7469, 0.0879], ["Si", 0.1249, 0.3709, 0.0409], ["Si", 0.3717, 0.1219, 0.0395], ["Si", 0.1248, 0.8612, 0.0459], ["Si", 0.3754, 0.6187, 0.0419], ["Si", 0.6332, 0.3698, 0.0495], ["Si", 0.8832, 0.119, 0.0425], ["Si", 0.6274, 0.8727, 0.042], ["Si", 0.8786, 0.6174, 0.0421], ["Si", 0.9793, 0.2661, 0.9945], ["Si", 0.2568, 0.9666, 0.9982], ["Si", 0.0258, 0.7188, 0.9967], ["Si", 0.2344, 0.509, 0.9939], ["Si", 0.5361, 0.2294, 0.003], ["Si", 0.7437, 0.0108, 0.9961], ["Si", 0.4746, 0.7724, 0.9986], ["Si", 0.7681, 0.4691, 0.0001], ["O", 0.2676, 0.0419, 0.568], ["Sc", 0.6988, 0.6613, 0.8174], ["Sc", 0.431, 0.4067, 0.5628], ["O", 0.5437, 0.5172, 0.595], ["O", 0.1279, 0.6957, 0.8822], ["O", 0.9948, 0.3649, 0.8064], ["O", 0.5192, 0.7587, 0.5629], ["Sc", 0.175, 0.1452, 0.9128], ["O", 0.5517, 0.7318, 0.6543], ["O", 0.4704, 0.52, 0.7428], ["O", 0.2773, 0.7845, 0.5862], ["O", 0.7863, 0.9905, 0.9447], ["O", 0.5931, 0.2644, 0.7555], ["O", 0.1904, 0.213, 0.4959], ["O", 0.9794, 0.126, 0.6979], ["O", 0.4952, 0.9845, 0.6002], ["Sc", 0.967, 0.3254, 0.8813], ["Sc", 0.931, 0.6609, 0.8904], ["O", 0.3275, 0.1839, 0.8162], ["Sc", 0.1839, 0.5216, 0.8864], ["O", 0.7859, 0.2772, 0.6374], ["Sc", 0.402, 0.4008, 0.689], ["Sc", 0.645, 0.6247, 0.5426], ["O", 0.7926, 0.2581, 0.8787], ["O", 0.827, 0.3709, 0.7408], ["O", 0.026, 0.6589, 0.7499], ["O", 0.721, 0.212, 0.5015], ["Sc", 0.393, 0.903, 0.5512], ["O", 0.0236, 0.2267, 0.9445], ["Sc", 0.1711, 0.4162, 0.6178], ["O", 0.5212, 0.5027, 0.5083], ["O", 0.549, 0.2421, 0.8651], ["O", 0.2571, 0.0566, 0.6566], ["O", 0.5404, 0.8383, 0.7317], ["Sc", 0.4422, 0.5321, 0.8147], ["Sc", 0.1664, 0.9038, 0.6272], ["O", 0.0309, 0.5342, 0.503], ["O", 0.8822, 0.3765, 0.4746], ["Sc", 0.4048, 0.9593, 0.6919], ["O", 0.7725, 0.7575, 0.5679], ["O", 0.0247, 0.7909, 0.5837], ["O", 0.5175, 0.0131, 0.505], ["Sc", 0.5924, 0.5985, 0.9152], ["O", 0.1134, 0.0342, 0.8667], ["O", 0.3697, 0.8725, 0.4713], ["O", 0.3029, 0.8119, 0.6768], ["Sc", 0.6507, 0.4507, 0.7426], ["O", 0.2775, 0.4531, 0.9451], ["O", 0.977, 0.7733, 0.9494], ["Sc", 0.9272, 0.2215, 0.7607], ["O", 0.888, 0.627, 0.8235], ["O", 0.7043, 0.5156, 0.9552], ["O", 0.006, 0.0459, 0.6017], ["O", 0.0602, 0.8639, 0.6786], ["Sc", 0.6824, 0.276, 0.8213], ["O", 0.6931, 0.6763, 0.4827], ["Sc", 0.1758, 0.1667, 0.7063], ["O", 0.0051, 0.0137, 0.5093], ["O", 0.7318, 0.6981, 0.8874], ["Sc", 0.9024, 0.9219, 0.5616], ["O", 0.7971, 0.1348, 0.7937], ["Sc", 0.6242, 0.117, 0.5453], ["Sc", 0.8843, 0.672, 0.6113], ["Sc", 0.1912, 0.3165, 0.8073], ["O", 0.0866, 0.8915, 0.7787], ["O", 0.7349, 0.0542, 0.7047], ["O", 0.8329, 0.8559, 0.7387], ["Sc", 0.7013, 0.4481, 0.629], ["O", 0.5056, 0.2371, 0.5701], ["O", 0.3684, 0.3664, 0.4717], ["Sc", 0.1971, 0.0218, 0.8056], ["O", 0.7388, 0.6169, 0.7511], ["O", 0.8639, 0.8644, 0.4725], ["O", 0.6385, 0.1225, 0.9866], ["O", 0.5317, 0.0305, 0.7931], ["Sc", 0.9239, 0.5193, 0.7704], ["O", 0.5883, 0.3903, 0.6786], ["Sc", 0.1542, 0.7819, 0.7309], ["Sc", 0.4305, 0.1691, 0.7605], ["Sc", 0.7111, 0.7364, 0.6983], ["O", 0.8662, 0.3622, 0.9839], ["O", 0.1767, 0.9871, 0.9526], ["O", 0.5206, 0.7214, 0.9517], ["Sc", 0.6563, 0.2081, 0.6887], ["O", 0.781, 0.5886, 0.6593], ["O", 0.1329, 0.6173, 0.9817], ["Sc", 0.9332, 0.8002, 0.7946], ["O", 0.3542, 0.1559, 0.9104], ["Sc", 0.7017, 0.9866, 0.7682], ["O", 0.5166, 0.696, 0.8242], ["O", 0.3358, 0.3256, 0.6232], ["Sc", 0.7524, 0.8873, 0.8844], ["O", 0.7412, 0.0026, 0.5743], ["O", 0.9994, 0.4925, 0.8988], ["O", 0.3111, 0.023, 0.7434], ["Sc", 0.9611, 0.2127, 0.6373], ["O", 0.1561, 0.3079, 0.8741], ["O", 0.2641, 0.4828, 0.8249], ["Sc", 0.4425, 0.8454, 0.7942], ["O", 0.6134, 0.0135, 0.8846], ["O", 0.049, 0.2942, 0.5774], ["Sc", 0.4212, 0.6846, 0.7105], ["Sc", 0.4149, 0.3318, 0.9068], ["O", 0.7375, 0.8498, 0.8159], ["O", 0.7987, 0.8345, 0.6484], ["Sc", 0.4105, 0.6596, 0.6119], ["Sc", 0.1167, 0.128, 0.5479], ["O", 0.2036, 0.7207, 0.4971], ["Sc", 0.3901, 0.1425, 0.6154], ["O", 0.3705, 0.8751, 0.9852], ["O", 0.3185, 0.7363, 0.7622], ["O", 0.3368, 0.9322, 0.8382], ["Sc", 0.4478, 0.0721, 0.8584], ["O", 0.6402, 0.4636, 0.8122], ["O", 0.4659, 0.4962, 0.882], ["O", 0.2847, 0.5299, 0.5734], ["O", 0.934, 0.8472, 0.8667], ["O", 0.3045, 0.2929, 0.7315], ["Sc", 0.8977, 0.953, 0.688], ["Sc", 0.1513, 0.6626, 0.5557], ["Sc", 0.6676, 0.1663, 0.9154], ["O", 0.034, 0.5422, 0.5951], ["O", 0.5341, 0.2946, 0.9538], ["O", 0.3379, 0.5591, 0.6658], ["O", 0.7901, 0.5095, 0.5704], ["O", 0.1086, 0.1702, 0.7714], ["Sc", 0.6432, 0.8576, 0.6052], ["Sc", 0.0945, 0.8702, 0.901], ["O", 0.4847, 0.1372, 0.6799], ["Sc", 0.9446, 0.4333, 0.5496], ["O", 0.1024, 0.3099, 0.6658]]}, "structure_after_r2scan": {"lattice_angstrom": [[10.88, 0.0, 0.0], [0.0, 10.88, 0.0], [0.0, 0.0, 30.006]], "sites_fractional": [["Si", 0.9676, 0.9728, 0.4577], ["Si", 0.2625, 0.2706, 0.4545], ["Si", 0.984, 0.4885, 0.454], ["Si", 0.2651, 0.7725, 0.4522], ["Si", 0.4751, 0.9782, 0.4543], ["Si", 0.7759, 0.2766, 0.4573], ["Si", 0.4752, 0.4729, 0.4575], ["Si", 0.7659, 0.7654, 0.4486], ["Si", 0.1255, 0.3792, 0.4089], ["Si", 0.373, 0.1271, 0.4104], ["Si", 0.1206, 0.88, 0.41], ["Si", 0.3765, 0.624, 0.4113], ["Si", 0.6265, 0.3769, 0.4119], ["Si", 0.8756, 0.1273, 0.412], ["Si", 0.6229, 0.8793, 0.4082], ["Si", 0.8796, 0.6271, 0.4066], ["Si", 0.0016, 0.249, 0.3639], ["Si", 0.248, 0.003, 0.3636], ["Si", 0.0043, 0.7514, 0.3622], ["Si", 0.2506, 0.5036, 0.3633], ["Si", 0.503, 0.2497, 0.3644], ["Si", 0.7497, 0.0051, 0.3636], ["Si", 0.5005, 0.7482, 0.3635], ["Si", 0.7485, 0.5008, 0.3634], ["Si", 0.125, 0.125, 0.3173], ["Si", 0.375, 0.375, 0.3173], ["Si", 0.125, 0.625, 0.3173], ["Si", 0.375, 0.875, 0.3173], ["Si", 0.625, 0.125, 0.3173], ["Si", 0.875, 0.375, 0.3173], ["Si", 0.625, 0.625, 0.3173], ["Si", 0.875, 0.875, 0.3173], ["Si", 0.0, 0.0, 0.2719], ["Si", 0.25, 0.25, 0.2719], ["Si", 0.0, 0.5, 0.2719], ["Si", 0.25, 0.75, 0.2719], ["Si", 0.5, 0.0, 0.2719], ["Si", 0.75, 0.25, 0.2719], ["Si", 0.5, 0.5, 0.2719], ["Si", 0.75, 0.75, 0.2719], ["Si", 0.125, 0.375, 0.2266], ["Si", 0.375, 0.125, 0.2266], ["Si", 0.125, 0.875, 0.2266], ["Si", 0.375, 0.625, 0.2266], ["Si", 0.625, 0.375, 0.2266], ["Si", 0.875, 0.125, 0.2266], ["Si", 0.625, 0.875, 0.2266], ["Si", 0.875, 0.625, 0.2266], ["Si", 0.0, 0.25, 0.1813], ["Si", 0.25, 0.0, 0.1813], ["Si", 0.0, 0.75, 0.1813], ["Si", 0.25, 0.5, 0.1813], ["Si", 0.5, 0.25, 0.1813], ["Si", 0.75, 0.0, 0.1813], ["Si", 0.5, 0.75, 0.1813], ["Si", 0.75, 0.5, 0.1813], ["Si", 0.125, 0.125, 0.136], ["Si", 0.375, 0.375, 0.136], ["Si", 0.125, 0.625, 0.136], ["Si", 0.375, 0.875, 0.136], ["Si", 0.625, 0.125, 0.136], ["Si", 0.875, 0.375, 0.136], ["Si", 0.625, 0.625, 0.136], ["Si", 0.875, 0.875, 0.136], ["Si", 0.001, 0.9977, 0.0898], ["Si", 0.2495, 0.2499, 0.088], ["Si", 0.001, 0.4989, 0.0896], ["Si", 0.2519, 0.7444, 0.0908], ["Si", 0.4985, 0.0022, 0.0886], ["Si", 0.7565, 0.2441, 0.0915], ["Si", 0.4984, 0.5011, 0.0904], ["Si", 0.7502, 0.7498, 0.0885], ["Si", 0.1227, 0.3729, 0.0415], ["Si", 0.3688, 0.1243, 0.0398], ["Si", 0.1215, 0.8647, 0.0464], ["Si", 0.3734, 0.6203, 0.0424], ["Si", 0.6295, 0.3734, 0.05], ["Si", 0.8799, 0.1211, 0.0425], ["Si", 0.6243, 0.8757, 0.0424], ["Si", 0.8751, 0.6213, 0.043], ["Si", 0.9748, 0.2704, 0.9958], ["Si", 0.2539, 0.9692, 0.9991], ["Si", 0.0224, 0.7223, 0.998], ["Si", 0.2302, 0.5128, 0.9952], ["Si", 0.5313, 0.234, 0.0038], ["Si", 0.7377, 0.0158, 0.997], ["Si", 0.4713, 0.7751, 0.0002], ["Si", 0.7645, 0.4738, 0.0014], ["O", 0.2591, 0.0435, 0.569], ["Sc", 0.6885, 0.6742, 0.8171], ["Sc", 0.4254, 0.41, 0.5603], ["O", 0.5376, 0.5204, 0.5942], ["O", 0.1198, 0.7027, 0.8822], ["O", 0.9869, 0.3749, 0.8065], ["O", 0.5138, 0.7631, 0.5624], ["Sc", 0.1674, 0.1515, 0.9135], ["O", 0.5417, 0.7342, 0.6541], ["O", 0.4596, 0.5284, 0.7424], ["O", 0.2716, 0.7876, 0.5862], ["O", 0.7809, 0.9906, 0.946], ["O", 0.5842, 0.2737, 0.7558], ["O", 0.1925, 0.2188, 0.4978], ["O", 0.9708, 0.1362, 0.6974], ["O", 0.4838, 0.9858, 0.6018], ["Sc", 0.9603, 0.3327, 0.8808], ["Sc", 0.9213, 0.6678, 0.8911], ["O", 0.321, 0.1932, 0.8156], ["Sc", 0.1756, 0.5292, 0.8872], ["O", 0.7783, 0.285, 0.6381], ["Sc", 0.3941, 0.4077, 0.6876], ["Sc", 0.6418, 0.6296, 0.5419], ["O", 0.784, 0.2708, 0.8786], ["O", 0.816, 0.3808, 0.7421], ["O", 0.0143, 0.6716, 0.7508], ["O", 0.7252, 0.2208, 0.5035], ["Sc", 0.3858, 0.9057, 0.5503], ["O", 0.0179, 0.2338, 0.9451], ["Sc", 0.1651, 0.4218, 0.6165], ["O", 0.5204, 0.5072, 0.5078], ["O", 0.5416, 0.2528, 0.8653], ["O", 0.2483, 0.0645, 0.6568], ["O", 0.5266, 0.8467, 0.73], ["Sc", 0.4344, 0.5435, 0.8147], ["Sc", 0.1607, 0.9085, 0.6271], ["O", 0.0298, 0.5395, 0.503], ["O", 0.8823, 0.3818, 0.4746], ["Sc", 0.3972, 0.9665, 0.6904], ["O", 0.7669, 0.7632, 0.5686], ["O", 0.0184, 0.7973, 0.584], ["O", 0.5146, 0.0178, 0.5051], ["Sc", 0.5893, 0.6034, 0.9163], ["O", 0.1054, 0.0404, 0.8674], ["O", 0.3687, 0.8757, 0.4715], ["O", 0.2903, 0.8212, 0.6761], ["Sc", 0.64, 0.4607, 0.7425], ["O", 0.2714, 0.4593, 0.9457], ["O", 0.9729, 0.7761, 0.9505], ["Sc", 0.9188, 0.2316, 0.76], ["O", 0.8778, 0.6358, 0.824], ["O", 0.7034, 0.5219, 0.956], ["O", 0.9965, 0.0536, 0.6011], ["O", 0.0494, 0.8734, 0.6782], ["Sc", 0.6745, 0.2886, 0.8211], ["O", 0.6954, 0.6801, 0.4833], ["Sc", 0.1658, 0.1761, 0.705], ["O", 0.0026, 0.017, 0.5091], ["O", 0.7232, 0.7068, 0.8875], ["Sc", 0.8962, 0.927, 0.5607], ["O", 0.7906, 0.1464, 0.7946], ["Sc", 0.6211, 0.1242, 0.5442], ["Sc", 0.8792, 0.6765, 0.6108], ["Sc", 0.1838, 0.3252, 0.8073], ["O", 0.0766, 0.9032, 0.7788], ["O", 0.7288, 0.0673, 0.7066], ["O", 0.8232, 0.8659, 0.7392], ["Sc", 0.6948, 0.4559, 0.6287], ["O", 0.5004, 0.2408, 0.5702], ["O", 0.3689, 0.3691, 0.4731], ["Sc", 0.1875, 0.0322, 0.8058], ["O", 0.7293, 0.6267, 0.7513], ["O", 0.8626, 0.8671, 0.4729], ["O", 0.6347, 0.1291, 0.9867], ["O", 0.5248, 0.0395, 0.7934], ["Sc", 0.9139, 0.5299, 0.7708], ["O", 0.5812, 0.3998, 0.6788], ["Sc", 0.1432, 0.7934, 0.7306], ["Sc", 0.4222, 0.1756, 0.7595], ["Sc", 0.7004, 0.7447, 0.6979], ["O", 0.8622, 0.3667, 0.9857], ["O", 0.1747, 0.9921, 0.9531], ["O", 0.5191, 0.7261, 0.953], ["Sc", 0.6476, 0.2176, 0.6885], ["O", 0.7744, 0.5972, 0.6594], ["O", 0.1292, 0.6212, 0.9832], ["Sc", 0.9246, 0.81, 0.7952], ["O", 0.3464, 0.1657, 0.9096], ["Sc", 0.6958, 0.9988, 0.7695], ["O", 0.5066, 0.709, 0.8221], ["O", 0.3292, 0.3305, 0.6221], ["Sc", 0.7444, 0.8962, 0.8855], ["O", 0.7337, 0.0073, 0.5742], ["O", 0.9918, 0.4996, 0.8989], ["O", 0.3073, 0.0251, 0.7442], ["Sc", 0.9534, 0.2196, 0.636], ["O", 0.1475, 0.3129, 0.8739], ["O", 0.2584, 0.4888, 0.8265], ["Sc", 0.428, 0.8571, 0.7918], ["O", 0.6068, 0.0253, 0.8853], ["O", 0.0428, 0.3005, 0.5771], ["Sc", 0.4086, 0.6915, 0.7091], ["Sc", 0.4072, 0.3413, 0.9069], ["O", 0.7313, 0.861, 0.8167], ["O", 0.786, 0.8448, 0.6491], ["Sc", 0.4053, 0.6613, 0.6099], ["Sc", 0.1104, 0.1326, 0.5473], ["O", 0.2029, 0.728, 0.4975], ["Sc", 0.3822, 0.1471, 0.6143], ["O", 0.3663, 0.8764, 0.9864], ["O", 0.3061, 0.7434, 0.7611], ["O", 0.3281, 0.9424, 0.8381], ["Sc", 0.4409, 0.0808, 0.8581], ["O", 0.6291, 0.4752, 0.8122], ["O", 0.4609, 0.5059, 0.8822], ["O", 0.28, 0.5339, 0.5722], ["O", 0.9263, 0.8536, 0.8678], ["O", 0.2968, 0.2994, 0.7302], ["Sc", 0.8871, 0.9618, 0.6881], ["Sc", 0.1458, 0.6673, 0.5545], ["Sc", 0.6589, 0.1795, 0.9152], ["O", 0.0285, 0.5482, 0.5948], ["O", 0.5249, 0.301, 0.9547], ["O", 0.3278, 0.5653, 0.6644], ["O", 0.7872, 0.5177, 0.5713], ["O", 0.1008, 0.1802, 0.771], ["Sc", 0.6355, 0.8636, 0.6043], ["Sc", 0.0864, 0.8761, 0.9018], ["O", 0.4771, 0.1447, 0.6799], ["Sc", 0.9394, 0.4388, 0.5485], ["O", 0.0953, 0.3176, 0.665]]}, "definitions": "The barrier for holes is the channel's valence edge less the insulator's, and that for electrons is the insulator's conduction edge less the channel's. By our own rule, the glass's valence edge passes over one filled level for every 20 anions, which in oxides usually puts it 0.2 to 0.7 eV under the highest, and with nitrogen can put it further. Its conduction edge passes over up to as many empty levels that are spread over fewer than ten atoms.", "run_times": ["r²SCAN and HSE06 on the channel's crystal in our DFT code (8 atoms): 26 s on 16 vCPUs (Intel Xeon).", "melt, quench and vibrations of the glass with PET-MAD, 6 runs (105 atoms): 959 to 2,937 s each on 4 vCPUs (AMD EPYC, Intel Xeon).", "r²SCAN relaxation of the glass in our DFT code, 6 runs (105 atoms): 75 to 466 s each on 16 vCPUs (AMD EPYC, Intel Xeon).", "levels of the glass in our DFT code, once with HSE06 and twice with dielectric-dependent PBE0, 6 runs (105 atoms): 253 to 497 s each on 16 vCPUs (AMD EPYC).", "melt and quench of the insulator on the channel with PET-MAD, 10 runs (219 atoms): 608 to 1,279 s each on 16 vCPUs (AMD EPYC, Intel Xeon).", "r²SCAN relaxation of the stack in our DFT code, 10 runs (219 atoms): 92 to 233 s each on 16 vCPUs (AMD EPYC, Intel Xeon)."]}